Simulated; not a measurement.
{"formula": "La2MgFeO6", "space_group": "C2/m", "property": "refractive index and optical absorption", "method": {"name": "r²SCAN+U by independent particles, moved to HSE06's gap, without excitons, local fields, phonons or spin–orbit coupling", "program": "dft", "known_error": "We have no test on magnets, and in our tests on 54 other crystals with direct gaps over 1.2 eV, it missed the refractive index measured below the gap by 3% on average."}, "notes": ["Those differ slightly, which adds to the error of any difference between the runs, and can by itself fail a check.", "The onsets share the error of HSE06's gap. In our tests on 44 magnetic insulators of 3d metals, HSE06 missed the measured gap, mostly an edge of absorption, by 0.7 eV on average, and was usually too wide.", "The remaining notes are on the crystal's structure and ground state.", "In our tests on oxides, the gap in r²SCAN with a U missed measured ones by 0.5 eV on average, and was about as often too wide as too narrow.", "r²SCAN+U can choose the wrong magnetic order, or give one to a crystal that really has none."], "caution": "Some of these results are doubtful; see the notes after them.", "values": {"refractive_index_at_long_wavelengths": 2.28, "electronic_permittivity": 5.21, "refractive_index_at_589_nm": 2.46, "refractive_index_at_589_nm_by_polarisation": {"at 54° from a": 2.21, "at 13° from b": 2.53, "at 25° from c": 2.64}, "birefringence_at_long_wavelengths": 0.31, "birefringence_at_589_nm": 0.423, "abbe_number": null, "onset_of_direct_absorption_at_1_per_μm_eV": 2.33, "onset_above_band_gap_eV": 0.02, "onset_of_direct_absorption_at_10_per_μm_eV": 3.01, "direct_absorption_at_589_nm_per_μm": 0, "efficiency_of_an_ideal_solar_cell_0.5_μm_thick_by_direct_absorption_percent": 11.5}, "structure": {"cell": {"a": 9.619, "b": 5.406, "c": 5.503, "beta": 123.24}, "sites": [["La", "4i", 0.2472, 0, 0.7437], ["Mg", "2a", 0, 0, 0], ["Fe", "2d", 0, 0.5, 0.5], ["O", "4i", 0.2471, 0, 0.1685], ["O", "8j", 0.0422, 0.2588, 0.3063]], "relaxed_in": "r²SCAN+U (U = 2.5 eV on Fe)", "starting_structure": "a calculated one from the Materials Project"}, "ground_state": {"method": "r²SCAN+U", "program": "dft", "energy_above_hull_meV_per_atom": 15, "magnetic_order": "antiferromagnetic"}, "notes_on_the_results": {"notes": ["Every transition is moved up by 1.21 eV, which makes the least direct gap 2.33 eV, as in HSE06. The band gap in HSE06 is 2.31 eV, and without phonons nothing is absorbed between the two.", "The transition across r²SCAN+U's least direct gap is weak: its Kane energy 2|p|²/m is 0.03 eV, as a mean over polarisations. No transition at that point up to 3.0 eV higher has a mean Kane energy of 1 eV.", "The polarisations' onsets lie close together: their spread, from where one reaches 1 per μm to where all do, is 0.07 eV.", "Up to 9 eV, the mean ε₂, smoothed by 0.1 eV, has peaks of 0.77 at 2.4 eV, 3.8 at 3.2 eV, 4.6 at 5.6 eV and 4.2 at 7.6 eV.", "The mean index rises by 0.0099 from 656 to 486 nm, for an Abbe number of 147.4, which doesn't count, since the crystal absorbs at or near those wavelengths.", "The mean indices, the absorption, its onsets and the efficiency are from n and k averaged over the three principal polarisations, whose permittivities are the eigenvalues of the complex tensor. The electronic permittivity is the mean of those eigenvalues in the static limit, and so needn't be the mean index squared.", "Sunlight (AM1.5G) offers 8.8 mA/cm² above the band gap of 2.31 eV, of which a film 500 nm thick on a mirror, with no reflection at its front, absorbs 6.2. With only the radiative loss of a perfect absorber with that gap, a film's efficiency would be 11.5%. That is as uncertain as the absorption near the edge.", "The shift exceeds the gap that it corrects, so the strength of the absorption near the edge is uncertain. Where that absorption is strong, the index is uncertain too, even at long wavelengths. In a magnet one shift for all transitions is crude, and those within an ion's own shell, which colour many such crystals, are missing. r²SCAN+U misplaces the f levels of La, so the transitions from or to them are unreliable.", "Its magnetic order, with its orbitals, has less symmetry than the given structure, and so adds to any difference between polarisations. Domains, or warmth, would average that part out.", "The remaining notes are on the crystal's structure and ground state.", "The crystal's relaxation began in space group R-3 with 10 atoms in the primitive cell, and didn't keep that symmetry.", "Against the structure on which the magnetic orders were first compared, the lowest one's relaxation strains the crystal by up to 3.6% and shifts atoms by up to 0.27 Å."]}, "run_times": {"this_property": ["HSE06 single point with band energies (20 atoms, 32 k-points, bands at 6 k-points, spin-polarised): 59 s on 16 vCPUs (Intel Xeon).", "PBEsol+U single point (20 atoms, 12 k-points, spin-polarised): 12 s on 4 vCPUs (Intel Xeon).", "PBEsol+U single point (20 atoms, 12 k-points, spin-polarised): 6 s on 16 vCPUs (Intel Xeon).", "PBEsol+U search for the lowest filling of the orbitals (20 atoms, 12 k-points, spin-polarised, light settings): 13 s on 4 vCPUs (Intel Xeon).", "HSE06 single point with band energies (20 atoms, 32 k-points, bands at 6 k-points, spin-polarised): 6.3 min on 16 vCPUs (Intel Xeon).", "r²SCAN+U single point with independent-particle optics, 2 runs (20 atoms, 168 k-points, spin-polarised): 2.2 min (1 k-point for the optics, 84 empty bands) and 30 min (113 empty bands, k·p interpolation between the k-points) on 16 vCPUs (Intel Xeon).", "Together these used 11 vCPU-hours."]}}